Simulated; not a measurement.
{"formula": "La2NiSnO6", "space_group": "P2_1/c", "property": "Bader charges", "method": {"name": "r²SCAN+U (U = 2.4 eV on Ni), with Bader's analysis of the density", "program": "our DFT code", "known_error": "In our tests on over 100 crystals, our DFT code's and VASP's mean charges of an element differed by 0.01 e in the median, and by about 0.3 e at most, in perchlorates, where our DFT code's match a calculation with all the electrons."}, "notes": ["A Bader charge is not an oxidation state: in a salt it's usually smaller, and in an alloy it also counts how the atoms share the space.", "Our own script averages the atoms' charges, and gives any maximum of the density on a bond between two like atoms of a non-metal or metalloid to those atoms.", "The values leave out spin–orbit coupling.", "The remaining notes are on the crystal's structure and ground state.", "In our tests on oxides of divalent Mn or Ni, the gap in r²SCAN with a U was mostly too narrow, by up to 1.8 eV.", "r²SCAN+U can choose the wrong magnetic order, or give one to a crystal that really has none."], "values": {"mean_charges_e": {"La": 2.16, "Ni": 1.34, "Sn": 2.51, "O": -1.36}, "mean_basin_volumes_Å3": {"La": 17.8, "Ni": 8.8, "Sn": 9.5, "O": 12.6}}, "structure": {"cell": {"a": 5.632, "b": 5.738, "c": 9.773, "beta": 124.9}, "sites": [["La", "4e", 0.238, 0.0449, 0.7493], ["Ni", "2a", 0, 0, 0], ["Sn", "2d", 0.5, 0, 0.5], ["O", "4e", 0.1593, 0.2043, 0.4516], ["O", "4e", 0.2471, 0.7087, 0.4502], ["O", "4e", 0.3439, 0.0269, 0.2516]], "relaxed_in": "r²SCAN+U (U = 2.4 eV on Ni)", "starting_structure": "a calculated one from the Alexandria database"}, "ground_state": {"method": "r²SCAN+U", "program": "our DFT code", "energy_above_hull_meV_per_atom": 4, "magnetic_order": "antiferromagnetic"}, "run_times": {"this_property": ["Our DFT code, r²SCAN+U single point with Bader charges (40 atoms, 96 k-points, spin-polarised): 3.3 min on 16 vCPUs (AMD EPYC)."]}}